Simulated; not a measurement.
{"formula": "TlCdZrF7", "space_group": "Cmcm", "property": "elastic stiffness", "method": {"name": "r²SCAN, from the stresses under small strains with the atoms relaxed, at 0 K", "program": "dft", "known_error": "In our tests of r²SCAN on semiconductors and insulators without moments, the bulk modulus was typically 6% from the measured one (167 crystals), and the shear modulus 4%, mostly too high (57)."}, "notes": ["The values leave out spin–orbit coupling.", "The remaining notes are on the crystal's structure and ground state.", "The gap of a halide in r²SCAN is typically 25 to 35% too narrow, by our tests.", "With spin–orbit coupling a gap in r²SCAN is usually too narrow, so it needn't be nearer the real one than the gap without."], "caution": "Some of these results are doubtful; see the notes after them.", "structure": {"cell": {"a": 6.835, "b": 11.073, "c": 8.512}, "sites": [["Tl", "4a", 0, 0, 0], ["Cd", "4c", 0, 0.3077, 0.25], ["Zr", "4c", 0, 0.693, 0.25], ["F", "4c", 0, 0.5094, 0.25], ["F", "8f", 0, 0.2962, 0.5132], ["F", "8g", 0.1774, 0.8493, 0.25], ["F", "8g", 0.2043, 0.1413, 0.25]], "relaxed_in": "r²SCAN", "starting_structure": "a calculated one from the Materials Project"}, "values": {"bulk_modulus_GPa": null, "shear_modulus_GPa": null, "young_modulus_GPa": null, "poisson_ratio": null, "elastically_stable": null, "elastic_constants_GPa": null, "density_g_per_cm3": 5.58}, "ground_state": {"method": "r²SCAN", "program": "dft", "energy_above_hull_meV_per_atom": 2, "magnetic_order": "none"}, "notes_on_the_results": {"notes": ["A strain of about 1% moves atoms by up to 0.40 Å, too far for the stresses to be taken as linear in it, so there are no reliable elastic constants. The crystal is very soft along that motion, or unstable. Atoms of the site F1, counting that element's sites in the structure's order, move furthest, one of them roughly along c, under the strain ε₁ = −1%, ε₄ = −1.5% (x along a and y in the plane of a and b).", "A linear fit to the stresses all the same gives, in GPa, C₁₁ = 124, C₁₂ = 32.1, C₁₃ = 19.6, C₂₂ = 91.6, C₂₃ = 31.1, C₃₃ = 155, C₄₄ = 7.2, C₅₅ = 10.3, C₆₆ = 19.3 (atoms relaxed under strains of about 1%, x along a and y in the plane of a and b). Hill's mean of those gives a bulk modulus of 58.8 GPa and a shear modulus of 20.8 GPa. These numbers may be far off, and don't count as results."]}, "run_times": {"this_property": ["r²SCAN relaxation in a fixed cell for the elastic constants, 6 runs (20 atoms, 60 k-points): from 13 s (6 steps) to 26 s (8 steps) on 16 vCPUs (AMD EPYC), summing to 2.0 min."]}}